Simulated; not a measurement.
{"formula": "CoFeAlSe4", "space_group": "P4_122", "property": "electric field gradients and quadrupole couplings", "method": {"name": "r²SCAN", "program": "dft", "known_error": "In our tests on 74 crystals, none a known magnet or with a U, 83 quadrupole couplings lay typically 10% from the measured ones, but small ones can be far off, and in four salts with nearly degenerate d orbitals Fe's Mössbauer splittings were mostly 1.6 to 3 times too large."}, "notes": ["The gradients are for atoms at rest. Vzz is the tensor's principal value of largest size. A coupling is the size of eQVzz/h, for the isotope's tabulated quadrupole moment Q (Stone, IAEA, INDC(NDS)-0833, 2021). A site's number counts its element's sites in the structure's order.", "The remaining notes are on the crystal's structure and ground state.", "r²SCAN's large moments can open a gap in a chalcogenide or pnictide of Fe, Co or Ni that is really a metal, as FeSe is, though a real gap may also be over twice as wide.", "r²SCAN can choose the wrong magnetic order, or give one to a crystal that really has none."], "values": {"sites": {"Co": {"Vzz_1e21_V_per_m2": -1.67, "asymmetry": 0.77, "isotope": "59Co", "quadrupole_coupling_size_MHz": 17.0, "highest_NQR_line_MHz": 3.4}, "Fe": {"Vzz_1e21_V_per_m2": 13.0, "asymmetry": 0.5}, "Al": {"Vzz_1e21_V_per_m2": -0.52, "asymmetry": 0.49, "isotope": "27Al", "quadrupole_coupling_size_MHz": 1.83, "highest_NQR_line_MHz": 0.528}, "Se1": {"Vzz_1e21_V_per_m2": -8.39, "asymmetry": 0.28}, "Se2": {"Vzz_1e21_V_per_m2": 5.31, "asymmetry": 0.55}}}, "structure": {"cell": {"a": 7.327, "c": 10.24}, "sites": [["Co", "4a", 0, 0.2436, 0], ["Fe", "4c", 0.2497, 0.2497, 0.375], ["Al", "4b", 0.5, 0.2419, 0], ["Se", "8d", 0.0178, 0.2363, 0.7647], ["Se", "8d", 0.2391, 0.4728, 0.997]], "relaxed_in": "r²SCAN", "starting_structure": "a calculated one from the Open Quantum Materials Database"}, "ground_state": {"method": "r²SCAN", "program": "dft", "energy_above_hull_meV_per_atom": 49, "magnetic_order": "antiferromagnetic"}, "notes_on_the_results": {"notes": ["By Löwdin's projections, Al's p orbital along the axis of Vzz holds 0.59 electrons, and the two across it 0.58 each on average. These counts move charge from anions to cations, so they compare only between sites with like neighbours, and to about 0.03 electron. In our tests an imbalance of under 0.2 electron followed the gradient poorly.", "The gradients are those of the magnetic state, whose order, uneven filling of the orbitals or slight distortion can give a site a gradient or an asymmetry that the structure's symmetry forbids. Where it makes a site's atoms differ, the largest is given. Vzz runs from +4.99 to +5.31 at Se2. An NQR line leaves out the hyperfine field of that order, which would split it."]}, "run_times": {"this_property": ["r²SCAN single point with electric field gradients (56 atoms, 96 k-points, spin-polarised): 31 min on 16 vCPUs (Intel Xeon).", "r²SCAN single point (56 atoms, 96 k-points, spin-polarised): 37 min on 16 vCPUs (Intel Xeon).", "Together these used 18 vCPU-hours."]}}